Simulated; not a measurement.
{"formula": "SrCaZnSbAs", "space_group": "Cmc2_1", "property": "electronic permittivity and Born charges", "method": {"name": "HSE06 perturbation theory, with the ions held, on the structure from r²SCAN+rVV10", "program": "dft", "known_error": "In our tests of HSE06 on 19 crystals without moments, the electronic permittivity was typically 2% from the measured one, and at worst 35% too low."}, "notes": ["The structure's stability wasn't tested in HSE06.", "The values leave out spin–orbit coupling.", "The remaining notes are on the crystal's structure and ground state.", "Without spin–orbit coupling, a narrow gap in r²SCAN+rVV10 of a compound of Sb, Te, Hg or Tl can be too wide as well as too narrow.", "With spin–orbit coupling a gap in r²SCAN+rVV10 is usually too narrow, so it needn't be nearer the real one than the gap without."], "caution": "Some of these results are doubtful; see the notes after them.", "structure": {"cell": {"a": 4.406, "b": 17.424, "c": 6.981}, "sites": [["Sr", "4a", 0, 0.1928, 0], ["Ca", "4a", 0, 0.0167, 0.2731], ["Zn", "4a", 0, 0.4113, 0.1219], ["Sb", "4a", 0, 0.165, 0.516], ["As", "4a", 0, 0.4427, 0.4902]], "relaxed_in": "r²SCAN+rVV10", "starting_structure": "a calculated one from the Open Quantum Materials Database"}, "values": {"electronic_permittivity": null, "refractive_index": null, "principal_refractive_indices": null, "birefringence": null, "reflectance_below_the_gap": null, "electronic_polarisability_Å3_per_formula_unit": null, "electronic_permittivity_tensor": null, "born_charges_e": null}, "ground_state": {"method": "r²SCAN+rVV10", "program": "dft", "energy_above_hull_meV_per_atom": 0, "magnetic_order": "none"}, "notes_on_the_results": {"notes": ["Those differ slightly, which adds to the error of any difference between the runs, and can by itself fail a check.", "The numbers that follow are only as calculated, and are too unsure to count as results. The response to a field didn't converge with the k-points of our usual mesh, and no finer one was run.", "Electronic permittivity ε∞, with the ions held: 9.19 along a, 8.85 along b and 8.86 along c, with a mean of 8.96. Well below the gap and above the vibrations, the mean gives a refractive index of 2.994, and the birefringence is 0.056.", "Born charges in e, as means over directions: Sr +2.56 (principal values +2.08, +2.21 and +3.38), Ca +1.98 (principal values +1.44, +2.17 and +2.34), Zn +1.63 (principal values +1.41, +1.65 and +1.84), Sb −2.96 (principal values −3.22, −3.03 and −2.64), As −3.21 (principal values −3.47, −3.36 and −2.80).", "Where the gap without exact exchange is narrow or closed, as it is here, HSE06's electronic permittivity can be far off."]}, "run_times": {"this_property": ["HSE06 single point (10 atoms, 36 k-points): 21 s on 16 vCPUs (AMD EPYC).", "HSE06 DFPT permittivity and Born charges with their ground state (10 atoms, 36 k-points): 10 min on 32 vCPUs (AMD EPYC).", "r²SCAN DFPT permittivity and Born charges with their ground state (10 atoms, 36 k-points): 76 s on 16 vCPUs (AMD EPYC).", "r²SCAN DFPT permittivity and Born charges with their ground state (10 atoms, 120 k-points, 420-point k-mesh for the density and further k-points of its own for the field's response): 81 s on 16 vCPUs (AMD EPYC).", "Together these used 6.3 vCPU-hours."]}}